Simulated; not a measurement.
{"formula": "NbSI", "space_group": "F-43m", "property": "electric field gradients and quadrupole couplings", "method": {"name": "r²SCAN+rVV10", "program": "dft", "known_error": "In our tests on 74 crystals, none a known magnet or with a U, 83 quadrupole couplings lay typically 10% from the measured ones, but small ones can be far off, and in four salts with nearly degenerate d orbitals Fe's Mössbauer splittings were mostly 1.6 to 3 times too large."}, "notes": ["The gradients are for atoms at rest. Vzz is the tensor's principal value of largest size. A coupling is the size of eQVzz/h, for the isotope's tabulated quadrupole moment Q (Stone, IAEA, INDC(NDS)-0833, 2021).", "Spin–orbit coupling is left out, which can move the gradients at and beside I. In our tests it moved some heavy elements' by next to nothing, and Bi's in Bi₂Se₃ by over half.", "The gradients are those of the magnetic state, whose order, uneven filling of the orbitals or slight distortion can give a site a gradient or an asymmetry that the structure's symmetry forbids. Where it makes a site's atoms differ, the largest is given. An NQR line leaves out the hyperfine field of that order, which would split it.", "The remaining notes are on the crystal's structure and ground state.", "Without a U, r²SCAN+rVV10 can turn an insulating oxide or halide with moments into a metal.", "r²SCAN+rVV10 can give a metal moments that are too large, or that the real one lacks, and can choose the wrong order."], "caution": "Some of these results are doubtful; see the notes after them.", "structure": {"cell": {"a": 10.695}, "sites": [["Nb", "16e", 0.0971, 0.0971, 0.0971], ["S", "16e", 0.8746, 0.8746, 0.8746], ["I", "16e", 0.3746, 0.3746, 0.3746]], "relaxed_in": "r²SCAN+rVV10", "starting_structure": "a calculated one from the Materials Project"}, "values": {"sites": {"Nb": {"Vzz_1e21_V_per_m2": 3.36, "asymmetry": 0.5, "isotope": "93Nb", "quadrupole_coupling_size_MHz": 26.0, "highest_NQR_line_MHz": 4.25}, "S": {"Vzz_1e21_V_per_m2": -1.88, "asymmetry": 0.44, "isotope": "33S", "quadrupole_coupling_size_MHz": 3.15, "highest_NQR_line_MHz": 1.62}, "I": {"Vzz_1e21_V_per_m2": -16.8, "asymmetry": 0.05, "Vzz_axis": "along ⟨111⟩", "isotope": "127I", "quadrupole_coupling_size_MHz": 280, "highest_NQR_line_MHz": 83.9}}}, "ground_state": {"method": "r²SCAN+rVV10", "program": "dft", "energy_above_hull_meV_per_atom": 27, "magnetic_order": "ferromagnetic", "kind_of_order_is_decided_in_this_method": false}, "notes_on_the_results": {"notes": ["Among the atoms of I, Vzz lies along 4 different directions.", "By Löwdin's projections, I's p orbital along the axis of Vzz holds 1.80 electrons, and the two across it 1.70 each on average. These counts move charge from anions to cations, so they compare only between sites with like neighbours, and to about 0.03 electron. In our tests an imbalance of under 0.2 electron followed the gradient poorly.", "At Nb and S, a coarser mesh of k-points may change the gradient by up to a quarter, or by 0.04 × 10²¹ V/m² where it is small.", "The remaining notes are on the crystal's structure and ground state.", "The magnetic order is undecided, since the lowest states are too close to rank with confidence.", "A distortion to a lower symmetry strains the crystal by up to 0.4% and shifts atoms by up to 0.03 Å, which is averaged out in the structure that is given.", "Spin–orbit coupling takes the ground state's density of states at the Fermi level from 0.71 to 0.34 per eV per atom. So large a change may come from a sharp peak, and is then unreliable."]}, "run_times": {"this_property": ["r²SCAN+rVV10 single point with electric field gradients, 2 runs (12 atoms, spin-polarised): 53 s (7×7×7 k-mesh) and 1.9 min (600 k-points) on 16 vCPUs (Intel Xeon).", "r²SCAN+rVV10 single point (12 atoms, 7×7×7 k-mesh, spin-polarised): 39 s on 16 vCPUs (AMD EPYC).", "Together these used 56 vCPU-minutes."]}}